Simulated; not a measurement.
{"formula": "Cr5NiRh6", "space_group": "Immm", "property": "magnetic ground state among collinear orders", "method": {"name": "r²SCAN", "program": "dft", "known_error": "On metals of V to Ni other than oxides and halides in our tests, it told rightly whether a magnet has a net moment or is an antiferromagnet in 82 of 96, made strong magnets' net moments 14% too large on average, and gave moments to 13 of 22 that have no magnetic order. Its competing phases and elements may have used any of our builds. Put on one zero, their energies agreed within 0.13 meV per atom in nine of ten, but about one magnetic run in fifty ended in another state."}, "notes": ["The moments are spins alone, and a site's is that within a sphere whose radius is about 0.4 of its atom's shortest bond.", "A label such as Cr1 counts that element's sites, in the structure's order.", "r²SCAN puts the magnetic metals Cr, Fe and Co too low in energy beside many of their compounds, so one that has been made can seem unstable, most of all where that element is among its competing phases.", "Plain r²SCAN's moments in the antiferromagnetic metals that we tested were about right where the measured ones are large, but 1 to 2 μB too high where those are about 2 μB or less. Plain r²SCAN also gives moments, small or large, to many metals that have no magnetic order.", "r²SCAN's large moments on Cr made several metals' volumes over 5% too large in our tests."], "caution": "Some of these results are doubtful; see the notes after them.", "values": {"magnetic_order": "antiferromagnetic", "kind_of_order_is_decided_in_this_method": true, "net_moment_μB_per_formula_unit": 0.0, "site_moments_μB": {"Cr1": [2.88, -2.88], "Cr2": [2.75, -2.75], "Cr3": [2.83, -2.83], "Ni": [0.33, -0.33], "Rh1": [0.08, -0.08], "Rh2": [0.04, -0.04]}, "list_of_orders": [{"order": "the ground state's order (spins opposed in all of the Cr1–Cr3 pairs at 2.80 Å, all of the Cr2–Cr3 pairs at 2.81 Å, none at 3.52 Å and none of the Cr1–Cr2 pairs at 4.02 Å)", "energy_meV_per_magnetic_atom": -165}, {"order": "spins opposed in half of the Cr1–Cr3 pairs at 2.80 Å, half of the Cr2–Cr3 pairs at 2.81 Å, all at 3.52 Å and all of the Cr1–Cr2 pairs at 4.02 Å", "energy_meV_per_magnetic_atom": -150}, {"order": "spins opposed in all of the Cr1–Cr3 pairs at 2.80 Å, all of the Cr2–Cr3 pairs at 2.81 Å, half at 3.52 Å and none of the Cr1–Cr2 pairs at 4.02 Å", "energy_meV_per_magnetic_atom": -109}, {"order": "parallel spins on Cr1, Cr2 and Cr3 with Ni opposed", "energy_meV_per_magnetic_atom": 0}]}, "structure": {"cell": {"a": 3.82, "b": 7.3, "c": 11.444}, "sites": [["Cr", "2a", 0, 0, 0], ["Cr", "4i", 0, 0, 0.3332], ["Cr", "4j", 0.5, 0, 0.1628], ["Ni", "2d", 0.5, 0, 0.5], ["Rh", "4h", 0, 0.2426, 0.5], ["Rh", "8l", 0, 0.2546, 0.1653]], "relaxed_in": "r²SCAN", "starting_structure": "a calculated one from the Alexandria database"}, "ground_state": {"method": "r²SCAN", "program": "dft", "energy_above_hull_meV_per_atom": 15}, "notes_on_the_results": {"notes": ["By their coarse meshes of k-points, the list's energies can be several meV off.", "Spins are opposed in all of the Cr1–Cr3 pairs at 2.67 Å and in all of the Cr2–Cr3 pairs at 2.73 Å. The spins form alternating (100) layers, 1.9 Å apart.", "This is the lowest state found from 28 collinear starts. The list's distances and energies, per Cr, are from rougher runs with fewer k-points, on the structure relaxed from parallel spins. With the two compared states relaxed and with the full k-points, this state lies 214 meV per Cr below the state whose large Cr spins are parallel. The list leaves out further states, from −83 up."]}}